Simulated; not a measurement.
{"formula": "LiCa2Rh2", "space_group": "Immm", "property": "electric field gradients and quadrupole couplings", "method": {"name": "r²SCAN", "program": "dft", "known_error": "In our tests on 74 crystals, none a known magnet or with a U, 83 quadrupole couplings lay typically 10% from the measured ones, but small ones can be far off, and in four salts with nearly degenerate d orbitals Fe's Mössbauer splittings were mostly 1.6 to 3 times too large."}, "notes": ["The gradients are for atoms at rest. Vzz is the tensor's principal value of largest size. A coupling is the size of eQVzz/h, for the isotope's tabulated quadrupole moment Q (Stone, IAEA, INDC(NDS)-0833, 2021).", "The gradients are those of the magnetic state, whose order, uneven filling of the orbitals or slight distortion can give a site a gradient or an asymmetry that the structure's symmetry forbids. Where it makes a site's atoms differ, the largest is given. An NQR line leaves out the hyperfine field of that order, which would split it.", "The remaining notes are on the crystal's structure and ground state.", "r²SCAN can give a metal moments that are too large, or that the real one lacks, and can choose the wrong order."], "caution": "Some of these results are doubtful; see the notes after them.", "values": {"sites": {"Li": {"Vzz_1e21_V_per_m2": -0.29, "asymmetry": 0.45, "Vzz_axis": "along a", "isotope": "7Li", "quadrupole_coupling_size_MHz": 0.276, "highest_NQR_line_MHz": 0.143}, "Ca": {"Vzz_1e21_V_per_m2": 2.82, "asymmetry": 0.84, "isotope": "43Ca", "quadrupole_coupling_size_MHz": 2.78, "highest_NQR_line_MHz": 0.551}, "Rh": {"Vzz_1e21_V_per_m2": -0.67, "asymmetry": 0.49}}}, "structure": {"cell": {"a": 4.444, "b": 5.211, "c": 8.87}, "sites": [["Li", "2a", 0, 0, 0], ["Ca", "4j", 0.5, 0, 0.3056], ["Rh", "4h", 0, 0.246, 0.5]], "relaxed_in": "r²SCAN", "starting_structure": "a calculated one from the Alexandria database"}, "ground_state": {"method": "r²SCAN", "program": "dft", "energy_above_hull_meV_per_atom": 0, "magnetic_order": "antiferromagnetic"}, "notes_on_the_results": {"notes": ["At Ca and Rh, a coarser mesh of k-points may change the gradient by up to a quarter, or by 0.04 × 10²¹ V/m² where it is small.", "Where the asymmetry is near 1, Vzz's sign and axis say little.", "The remaining notes are on the crystal's structure and ground state.", "The ground state leaves out spin–orbit coupling, which is strong on Rh, and can change or remove the moments, and with them the order and any gap."]}, "run_times": {"this_property": ["r²SCAN single point with electric field gradients, 2 runs (10 atoms, spin-polarised): 74 s (2,268 k-points) and 2.4 min (1,008 k-points) on 16 vCPUs."]}}